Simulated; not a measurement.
{"formula": "SrPdF4", "space_group": "I4/mcm", "property": "dielectric response", "method": {"name": "r²SCAN perturbation theory, at 0 K", "program": "dft", "known_error": "In our tests against measurements, in r²SCAN, electronic permittivities under 5, in transition metals' compounds, were typically 10% off (4 crystals), and static ones under 20 were 4% off (85, mostly measured at room temperature)."}, "notes": ["The indices and the reflectance, at normal incidence, hold well below the gap and above the vibrations, and the polarisability is by Clausius and Mossotti's relation. A single permittivity is a mean over directions, and the single index and the reflectance follow from the mean electronic permittivity. The principal indices are listed lowest first, and the birefringence is their spread.", "Tensors have x along a and y in the plane of a and b, and a Born tensor is that of the atom at its site's listed position, with a row for each direction of the field.", "The listed frequencies are harmonic, at Γ and transverse, with each degenerate set given once. Stability away from Γ wasn't calculated.", "The remaining notes are on the crystal's structure and ground state.", "In our tests on compounds of Rh, Ir, Pd, Pt or Au with oxygen or a halogen, the gap in r²SCAN was typically 30 to 50% narrower than HSE06's, which may itself be too wide."], "structure": {"cell": {"a": 5.826, "c": 10.68}, "sites": [["Sr", "4a", 0, 0, 0.25], ["Pd", "4d", 0, 0.5, 0], ["F", "16l", 0.1699, 0.6699, 0.1318]], "relaxed_in": "r²SCAN", "starting_structure": "a calculated one from the Materials Project"}, "values": {"static_permittivity": 5.83, "electronic_permittivity": 2.63, "ionic_permittivity": 3.2, "refractive_index": 1.62, "principal_refractive_indices": [1.605, 1.605, 1.655], "birefringence": 0.051, "reflectance_below_the_gap": 0.056, "electronic_polarisability_Å3_per_formula_unit": 7.62, "static_permittivity_tensor": [[5.69, 0, 0], [0, 5.69, 0], [0, 0, 6.09]], "electronic_permittivity_tensor": [[2.58, 0, 0], [0, 2.58, 0], [0, 0, 2.74]], "born_charges_e": [{"site": "Sr", "mean": 2.63, "tensor": [[2.62, 0, 0], [0, 2.62, 0], [0, 0, 2.64]]}, {"site": "Pd", "mean": 1.79, "tensor": [[1.52, 0.84, 0], [0.84, 1.52, 0], [0, 0, 2.34]]}, {"site": "F", "mean": -1.1, "tensor": [[-1.04, -0.17, -0.42], [-0.17, -1.04, -0.42], [-0.41, -0.41, -1.24]]}], "infrared_active_frequencies_cm-1": [107, 141, 168, 218, 228, 288, 477, 480], "permittivity_that_each_adds": [0.56, 0.6, 0.78, 0.02, 0.08, 0.55, 0.32, 0.3], "other_optical_frequencies_cm-1": [91, 102, 108, 170, 197, 203, 219, 223, 238, 245, 256, 315, 437, 478, 509, 510], "highest_polar_longitudinal_frequency_cm-1": 561}, "ground_state": {"method": "r²SCAN", "program": "dft", "energy_above_hull_meV_per_atom": 0, "magnetic_order": "none"}, "notes_on_the_results": {"notes": ["Of the 3.20 that the ions add to the mean permittivity, 0.78 comes from the vibration at 168 cm⁻¹ (kinetic energy 67% Sr, 17% Pd and 16% F), 0.60 from that at 141 cm⁻¹ (49% Sr and 49% Pd) and 0.56 from that at 107 cm⁻¹ (63% Pd and 29% F). The polar vibrations' mean frequency, weighted by what each adds and taken over inverse squares, is 165 cm⁻¹.", "The lowest optical vibration's kinetic energy is 86% Sr and 14% F, and the highest one's 100% F.", "The structure's symmetry forbids piezoelectricity."]}, "run_times": {"this_property": ["r²SCAN DFPT Γ-point phonons, permittivity and Born charges with their ground state (12 atoms, 75 k-points, 75-point k-mesh for the density and further k-points of its own for the field's response): 20 s on 16 vCPUs (AMD EPYC)."]}}